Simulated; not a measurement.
{"formula": "Ce2MgN2Se2", "space_group": "C2/m", "property": "Bader charges", "method": {"name": "r²SCAN, with Bader's analysis of the density", "program": "our DFT code", "known_error": "In our tests on over 100 crystals, our DFT code's and VASP's mean charges of an element differed by 0.01 e in the median, and by about 0.3 e at most, in perchlorates, where our DFT code's match a calculation with all the electrons."}, "notes": ["A Bader charge is not an oxidation state: in a salt it's usually smaller, and in an alloy it also counts how the atoms share the space.", "Our own script averages the atoms' charges, and gives any maximum of the density on a bond between two like atoms of a non-metal or metalloid to those atoms."], "structure": {"cell": {"a": 11.502, "b": 3.851, "c": 7.044, "beta": 121.72}, "sites": [["Ce", "4i", 0.1954, 0, 0.7573], ["Mg", "2a", 0, 0, 0], ["N", "4i", 0.2028, 0, 0.0837], ["Se", "4i", 0.4356, 0, 0.6721]], "relaxed_in": "r²SCAN", "starting_structure": "a calculated one from the Alexandria database"}, "values": {"mean_charges_e": {"Ce": 2.0, "Mg": 1.7, "N": -1.55, "Se": -1.29}, "mean_basin_volumes_Å3": {"Ce": 18.1, "Mg": 5.5, "N": 14.1, "Se": 31.4}}, "ground_state": {"method": "r²SCAN", "program": "our DFT code", "energy_above_hull_meV_per_atom": 20, "magnetic_order": "none"}, "notes_on_the_results": {"notes": ["The remaining notes are on the crystal's structure and ground state.", "At its size, the gap in r²SCAN is typically 20 to 40% too narrow, by our tests, and can be under half the real one."]}, "run_times": {"this_property": ["Our DFT code, r²SCAN single point with Bader charges (7 atoms, 288 k-points): 49 s on 4 vCPUs (Intel Xeon)."]}}